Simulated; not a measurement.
{"formula": "Sc4MgHf", "space_group": "P4/mmm", "property": "orbital make-up of the electronic states", "method": {"name": "r²SCAN, with Löwdin's projections of the states", "program": "our DFT code", "known_error": "In our tests on 61 crystals, our DFT code and VASP agreed within 0.05 eV on a centre and 1 point on a share nine times in ten, but another choice of orbitals often changes a share by 10 to 60% of itself, and typically moves a centre by 0.1 eV, or by 0.3 for an early metal's d and 0.7 for a metal's p."}, "notes": ["Our DFT code projects the states on free atoms' orbitals, made orthogonal by Löwdin's method, and our own script averages over energy, so counts and shares are approximate.", "A shell's centre is the mean energy of the middle 80% of its filled states, over all its element's atoms, and its marks are the means around their 10% and 90% points. Its count includes its share of the bonds, so a formally empty shell has one too.", "Energies are from the Fermi level, and states are counted down to −17 eV. A shell may have gaps between its marks, so its centre is a mean and needn't be a level. Weight in a distant band can pull a mark far out, and the centre too.", "Densities of states are of both spins, and are converged to about 5%, except beside narrow peaks and in dips. Those at the Fermi level are averaged over about 0.1 eV, so beside a steep edge they take in its tail.", "The rest of the states lies in shells that aren't named, such as most elements' outer s, or in no orbital, as between the atoms. Most metals' empty p shells aren't projected on, so their neighbours' counts and shares take in part of that weight.", "The d shell of Sc is wide enough to take in part of the neighbours' states, so its weight in the filled states and at the Fermi level can be too high.", "These states are calculated without spin–orbit coupling, which would split Hf 5d.", "The remaining notes are on the crystal's structure and ground state.", "r²SCAN can give a metal moments that are too large, or that the real one lacks, and can choose the wrong order."], "structure": {"cell": {"a": 3.265, "c": 13.5}, "sites": [["Sc", "2g", 0, 0, 0.3379], ["Sc", "2h", 0.5, 0.5, 0.1661], ["Mg", "1a", 0, 0, 0], ["Hf", "1d", 0.5, 0.5, 0.5]], "relaxed_in": "r²SCAN", "starting_structure": "a calculated one from the Alexandria database"}, "values": {"filled_shells": {"Sc 3d": {"electrons_per_atom": 1.9, "centre_eV": -0.94, "lower_mark_eV": -2.3, "upper_mark_eV": -0.2}, "Hf 5d": {"electrons_per_atom": 3.2, "centre_eV": -1.12, "lower_mark_eV": -2.5, "upper_mark_eV": -0.3}}, "states_at_the_fermi_level_per_eV_per_atom": 0.68, "mean_states_per_eV_per_atom_in_ranges_from_the_fermi_level": {"−1.5 to 0 eV": 1.1, "−0.3 to 0 eV": 1.04, "0 to 0.3 eV": 0.96, "0 to 1.5 eV": 1.25}, "shares_at_the_fermi_level_percent": {"Sc 3d": 61, "Hf 5d": 22, "the rest": 17}, "states_at_the_fermi_level_per_eV_per_atom_of_its_element": {"Sc 3d": 0.62, "Hf 5d": 0.9}}, "ground_state": {"method": "r²SCAN", "program": "our DFT code", "energy_above_hull_meV_per_atom": 52, "magnetic_order": "antiferromagnetic"}, "notes_on_the_results": {"notes": ["Within 1.5 eV of the Fermi level the density of states, per eV and atom and averaged over about 0.1 eV, is highest (1.77) at +1.05 eV. Within 1.5 eV of the Fermi level it is lowest (0.61) at the lower end of that range."]}, "run_times": {"this_property": ["Our DFT code, r²SCAN single point with density of states (6 atoms, 363 k-points, 2,000-point k-mesh for the density of states, spin-polarised): 47 s on 16 vCPUs (AMD EPYC)."]}}